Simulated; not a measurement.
{"formula": "CaMgGe", "space_group": "P-62m", "property": "second-order optical susceptibility", "method": {"name": "r²SCAN perturbation theory to third order, for the electrons at low frequency with the ions held", "program": "The DFT code, with our own scripts for the figures over directions", "known_error": "The error of these figures isn't known, since our tests against measurement counted no such run."}, "notes": ["The response has local fields but no excitons, and keeps r²SCAN's own gap, which is about 0.1 eV on its k-mesh, though a mesh can miss the band edges."], "caution": "Some of these results are doubtful; see the notes after them.", "structure": {"cell": {"a": 7.312, "c": 4.473}, "sites": [["Ca", "3f", 0.4225, 0, 0], ["Mg", "3g", 0.7481, 0, 0.5], ["Ge", "1a", 0, 0, 0], ["Ge", "2d", "1/3", "2/3", 0.5]], "relaxed_in": "r²SCAN", "starting_structure": "a calculated one from the Open Quantum Materials Database"}, "values": {"powder_d_pm_per_V": null, "largest_d_with_pump_and_harmonic_polarised_alike_pm_per_V": null}, "ground_state": {"method": "r²SCAN", "program": "dft", "energy_above_hull_meV_per_atom": 13, "magnetic_order": "none"}, "notes_on_the_results": {"notes": ["This run failed a check, so its figures are only in these notes, as calculated, and aren't given as values. In r²SCAN the gap is only 0.09 eV, under our limit of 0.3 eV, below which a response of third order may be far off. In r²SCAN the least direct gap is only 0.09 eV, under our limit of 0.7 eV, below which a response of third order depends strongly on the gap, and may not be converged.", "d = χ⁽²⁾/2 in pm/V, with x along a and z along c: d₁₁ = −393, and symmetry gives the rest.", "Kurtz and Perry's root mean square over orientations, as for a powder, is 271 pm/V. With the pump and its harmonic polarised alike, d reaches 393 pm/V, along a.", "The electrons' refractive index at low frequency is 4.374 for light polarised across c and 4.048 along it. Miller's ratio, the powder's d over the cube of the mean susceptibility of 17.2, is 0.053 pm/V. The run bounds its own numerical error at 0.01 pm/V in an entry of d.", "The remaining notes are on the crystal's structure and ground state.", "The crystal lies 13 meV per atom above another structure of this formula, one from the Materials Project in space group Pnma.", "In r²SCAN, a gap as narrow as this crystal's is often half the real one, or less."]}, "run_times": {"this_property": ["r²SCAN DFPT Raman tensors and χ⁽²⁾ with their ground state (9 atoms, 80 k-points, 1,728-point k-mesh for the density and further k-points of its own for the field's response): 14 min on 16 vCPUs (AMD EPYC)."]}}